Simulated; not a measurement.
{"formula": "Sc8CO3N4", "space_group": "R-3m", "property": "relaxed structure and formation energy", "method": {"name": "r²SCAN", "program": "dft", "known_error": "On compounds other than oxides and halides in our tests, it missed measured formation enthalpies by 0.06 eV per atom and volumes by 1.6% on average. Its competing phases and elements may have used one too. Put on one zero, their energies agreed within 0.13 meV per atom in nine of ten, but about one magnetic run in fifty ended in another state."}, "notes": ["A learned potential took the relaxation's first steps, and DFT finished it. No distortion of lower symmetry was looked for, except any that an order of spins or orbitals brings, so the crystal may be unstable against one.", "The hull is built from a list of measured and predicted phases of these elements, in the same method. Most of those were relaxed by a learned potential and then loosely by DFT, which in a few left the potential's cell as it was.", "In our tests the cohesive energies of 22 transition metals missed by 0.4 eV per atom on average, and a compound carries its elements' errors in proportion.", "The states at the Fermi level are averaged over about 0.1 eV.", "A label such as Sc1 counts that element's sites, in the structure's order.", "The formation energy is relative to hcp Sc (ferromagnetic in r²SCAN, unlike the real metal; the moments lower that metal by about 40 meV per Sc atom), graphite, O₂ molecules and N₂ molecules.", "Our list of phases has no other structure of this formula, so none was compared."], "structure": {"cell": {"a": 6.358, "c": 15.595}, "sites": [["Sc", "6c", 0, 0, 0.2459], ["Sc", "18h", 0.1644, 0.8356, 0.085], ["C", "3a", 0, 0, 0], ["O", "9e", 0.5, 0, 0], ["N", "3b", 0, 0, 0.5], ["N", "9d", 0.5, 0, 0.5]], "relaxed_in": "r²SCAN", "before_relaxation": {"source": "a calculated one from the Alexandria database", "space_group": "R-3m", "cell": {"a": 6.391, "c": 15.674}, "sites": [["Sc", "6c", 0, 0, 0.2457], ["Sc", "18h", 0.1644, 0.8356, 0.0851], ["C", "3a", 0, 0, 0], ["O", "9e", 0.5, 0, 0], ["N", "3b", 0, 0, 0.5], ["N", "9d", 0.5, 0, 0.5]]}}, "values": {"formation_energy_eV_per_atom": -2.49, "energy_above_hull_meV_per_atom": 7, "cohesive_energy_eV_per_atom": 6.71, "band_gap_eV": 0.0, "states_at_fermi_level_per_eV_per_atom": 0.17, "unenhanced_sommerfeld_coefficient_mJ_per_K2_per_mol_of_atoms": 0.41, "density_g_per_cm3": 4.34, "volume_Å3_per_atom": 11.37, "magnetic_order": "none", "dimensions_of_bonding": 3, "is_polar": false, "nearest_neighbours_Å": {"Sc–N": 2.21, "Sc–C": 2.24, "Sc–O": 2.27}, "neighbours": {"Sc1": "3 N at 2.21 Å and 3 O at 2.29 Å [ScN₃O₃ octahedron]", "Sc2": "3 N (2 at 2.22 and 1 at 2.25 Å), 1 C at 2.24 Å and 2 O at 2.27 Å [ScN₃CO₂ octahedron]", "C": "6 Sc at 2.24 Å", "O": "6 Sc (4 at 2.27 and 2 at 2.29 Å)", "N1": "6 Sc at 2.25 Å", "N2": "6 Sc (2 at 2.21 and 4 at 2.22 Å)"}, "shortest_distances_of_other_pairs_Å": {"Sc–Sc": 3.09}, "lowest_mixture_of_other_formulas": [{"formula": "Sc6CO2N3", "space_group": "C2/m", "share_of_atoms": 0.5, "formation_energy_eV_per_atom": -2.4, "structure_is_from": "Alexandria"}, {"formula": "Sc3ON2", "space_group": "Immm", "share_of_atoms": 0.25, "formation_energy_eV_per_atom": -2.604, "structure_is_from": "Alexandria"}, {"formula": "Sc6CO3N2", "space_group": "C2/m", "share_of_atoms": 0.25, "formation_energy_eV_per_atom": -2.581, "structure_is_from": "Alexandria"}], "energy_above_that_mixture_meV_per_atom": 7}, "notes_on_the_results": {"notes": ["Through its 3 O and 3 N, Sc1 shares edges with 12 Sc, and corners with 6 Sc (Sc–N/O–Sc 180°). Through its 1 C, 2 O and 3 N, Sc2 shares edges with 12 Sc, and corners with 6 Sc (Sc–N/C/O–Sc 180°).", "The relaxed crystal is itself among the listed phases, one from Alexandria.", "No lower state came from starting with parallel or opposed spins."]}, "run_times": {"relaxation_and_ground_state": ["The learned potential PET-MAD, first guess at the structure, which DFT may not use (16 atoms): 12 s on 4 vCPUs (AMD EPYC).", "r²SCAN single point, 6 runs (16 atoms): from 9 s (4×4×4 k-mesh, spin-polarised) to 23 s (6×6×6 k-mesh, spin-polarised, light settings) on 4 vCPUs (AMD EPYC), summing to 96 s.", "r²SCAN single point, 5 runs: from 14 s to 21 s (both of those: 32 atoms, 108 k-points, spin-polarised, light settings) on 16 vCPUs (AMD EPYC), summing to 87 s.", "r²SCAN relaxation (16 atoms, 6×6×6 k-mesh, 5 steps): 11 s on 16 vCPUs (AMD EPYC).", "r²SCAN single point with band energies (16 atoms, 6×6×6 k-mesh, bands at 162 k-points): 14 s on 16 vCPUs (AMD EPYC).", "Together these used 37 vCPU-minutes."]}}